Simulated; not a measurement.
{"material": "amorphous SiO₂/largely crystalline HfO₂ with an oxide layer of 75% Ba and 25% Mg", "family": "dipole layers between amorphous silica and largely crystalline hafnia", "design": {"dopant": "Ba", "codopant": "Mg", "share": 25}, "added_cations_1e14_per_cm2": {"Ba": 5.44, "Mg": 1.81}, "method": "Learned potentials made this structure. NEP89 quenched the two films, and PET-MAD relaxed them, and then, with every mass set to 25 u, melted the middle of the stack at 5000 K, held it at 3200 K for 4.5 ps, cooled it to 1400 K in 9 ps and then to 100 K, and relaxed it. r²SCAN at 500 eV (PAW, Γ point, dipole correction) then relaxed it for up to 12 steps, towards 0.12 eV/Å. Atoms tagged 0 stayed where the potentials put them, and those tagged 2 moved as one body. The undoped stacks' and crystalline oxides' values were calculated beforehand in the DFT code, with the same PAW files. A threshold shift is the vacuum step of a blank, which is the same stack with a layer of HfO₂, less this stack's.", "check_against_measurements": "This method missed its check: for six elements, differences between mean shifts were 0.32 V off, where 0.25 was allowed and predicting no change gives 0.44. That supports a large change's direction, and not its size. The other quantities are unchecked. No measured shift was compared for Ba.", "limits": "There is no silicon channel, gate metal or fixed charge, and the layer was put at the interface by hand. The potentials have no explicit long-range electrostatics. PET-MAD's energies favour large dipoles more than r²SCAN's do, so it probably exaggerates differences between layers. The slab's free faces can set its gap. The melt's height is fixed by an assumed volume for each oxide, which the added thickness mostly repeats.", "note": "This is one small glass. Its step scatters from glass to glass by 0.6 to 1.2 V, depending on the layer, so only the mean of many is a prediction. A state's shares are as the DFT code divides it among the atoms, and another division would give other shares.", "zero_of_the_shifts": "The blank only adds HfO₂ to HfO₂, which should shift nothing, yet its vacuum step lies 0.26 ± 0.05 V from that of the stack with no layer, for an unknown cause. So the zero of these shifts is unsure by about that much, and those from the blank were mostly more negative than the measured ones.", "threshold_shift_of_all_cells_V": {"mean": -1.314, "standard_error": 0.082, "cells": 126, "mean_from_the_stack_with_no_layer": -1.048}, "r2SCAN": {"vacuum_step_hafnia_less_silica_eV": -0.126, "slab_gap_eV": 4.022, "highest_filled_state_shares": {"Si": 0.02, "O": 0.94, "Hf": 0.01, "Ba": 0.02, "Mg": 0.0}, "lowest_empty_state_shares": {"Si": 0.11, "O": 0.62, "Hf": 0.05, "Ba": 0.14, "Mg": 0.09}, "threshold_shift_V": -1.414, "largest_force_left_eV_per_angstrom": 0.116, "dopants": {"Ba": {"effective_coordination_number": 5.69, "oxygen_bond_angstrom": 2.718, "share_of_its_oxygens_on_Si": 0.69, "share_of_its_oxygens_on_Hf": 0.35}, "Mg": {"effective_coordination_number": 3.38, "oxygen_bond_angstrom": 1.906, "share_of_its_oxygens_on_Si": 0.67, "share_of_its_oxygens_on_Hf": 0.5}}, "Si_O_Si_bridges": 41, "oxygens_on_one_Si": 14, "O_O_bonds": 0}, "structure_from_the_learned_potentials": {"cell_angstrom": [10.5, 10.5, 30.0], "elements": "Si O Si O O O O Si Si Si O Si Si O O O O O Si O O O Si Si O O Si O O Si Si O Si O O O O O Si O O Si O O O O O Si Si O O O O Si Si O O O O O O Si Si O O O O Si O Si O O O Hf Hf O Hf Hf O Hf Hf O O O O O O O O O Hf Hf Hf O O O O O O O Hf Hf Hf Hf O O O O Hf O O O Hf O O Hf O O O O O Hf O O O O O Hf O O O O Hf O Hf Hf Hf Hf O O O O O Hf O O O Ba O O Ba Mg Ba Ba Ba O Ba O O Mg", "tags": "1111100100001101100111010101011000010011100001010010110000011100101110112221112112112111112221111212111212121111121222121121221211121111121112211111111111111111", "positions_angstrom": [[6.347, 6.988, 9.823], [9.143, 10.292, 12.827], [0.088, 5.229, 9.951], [2.29, 9.537, 13.29], [7.215, 0.405, 10.113], [4.228, 0.771, 6.278], [3.615, 0.023, 8.633], [7.05, 5.861, 12.723], [8.544, 1.323, 6.394], [1.654, 8.799, 6.898], [7.317, 7.693, 6.376], [6.32, 3.353, 6.43], [10.35, 7.782, 16.672], [7.006, 3.06, 10.374], [10.498, 6.438, 8.82], [6.397, 6.209, 11.272], [7.661, 4.326, 12.556], [3.289, 8.769, 6.729], [4.272, 9.977, 7.248], [6.741, 8.485, 10.185], [3.435, 1.355, 12.407], [9.237, 7.839, 15.518], [1.027, 1.058, 6.11], [5.721, 3.075, 9.425], [3.034, 5.487, 8.295], [4.562, 2.188, 10.129], [7.544, 6.204, 7.018], [5.861, 5.818, 13.924], [8.376, 9.32, 8.258], [3.764, 0.989, 10.847], [8.266, 3.556, 11.217], [3.107, 3.1, 7.404], [0.102, 6.146, 7.24], [7.594, 2.522, 5.846], [7.888, 10.376, 5.978], [9.161, 4.468, 10.217], [9.104, 5.886, 6.711], [1.35, 9.315, 8.44], [2.135, 0.655, 13.285], [9.782, 0.274, 10.258], [0.492, 5.875, 11.354], [2.081, 4.222, 7.94], [1.308, 1.248, 7.715], [0.946, 4.78, 6.932], [2.177, 1.953, 5.331], [2.343, 1.297, 14.736], [8.712, 1.345, 8.039], [6.339, 9.841, 10.994], [7.343, 9.203, 6.978], [6.665, 4.953, 6.438], [9.107, 2.329, 11.817], [1.139, 9.95, 5.851], [4.709, 10.161, 10.831], [3.988, 5.659, 9.586], [8.544, 0.18, 9.162], [5.803, 9.532, 7.37], [6.145, 2.661, 7.909], [0.892, 7.412, 6.59], [7.179, 6.339, 8.597], [7.496, 3.566, 17.095], [1.189, 4.082, 9.368], [9.814, 0.853, 11.857], [2.012, 0.276, 8.826], [4.918, 3.121, 5.593], [3.402, 5.616, 11.058], [10.025, 1.533, 5.749], [2.198, 0.842, 10.311], [5.606, 6.64, 15.475], [5.157, 4.563, 9.362], [3.613, 2.255, 6.104], [4.77, 7.085, 9.434], [6.408, 9.588, 12.55], [2.102, 9.636, 22.82], [9.108, 7.965, 23.95], [0.369, 5.528, 22.342], [2.071, 4.35, 19.098], [9.103, 2.657, 21.779], [9.148, 2.664, 18.003], [9.117, 4.539, 22.847], [3.788, 5.48, 18.325], [5.632, 7.835, 20.18], [7.358, 6.72, 24.078], [9.013, 4.666, 18.742], [7.378, 1.042, 21.544], [5.606, 1.573, 23.524], [0.878, 8.963, 16.623], [7.356, 3.625, 21.314], [0.356, 1.352, 17.886], [5.62, 9.746, 19.008], [5.702, 1.719, 19.72], [3.849, 0.238, 23.357], [7.35, 0.237, 23.369], [5.605, 7.974, 23.944], [2.22, 6.862, 18.42], [3.881, 3.591, 21.337], [9.696, 7.327, 18.197], [2.111, 1.778, 19.832], [3.86, 9.16, 24.66], [2.233, 9.778, 19.065], [9.108, 1.569, 23.54], [0.482, 0.238, 19.615], [2.021, 2.668, 17.939], [3.948, 0.325, 19.643], [3.868, 5.532, 22.34], [2.252, 5.055, 13.918], [2.107, 1.573, 23.522], [3.779, 1.442, 17.85], [2.097, 7.066, 22.143], [7.04, 5.342, 18.303], [3.909, 1.063, 21.533], [9.183, 9.833, 19.228], [7.39, 8.805, 20.559], [2.11, 2.668, 21.742], [5.619, 4.546, 22.837], [5.411, 4.166, 18.442], [0.347, 0.235, 23.367], [5.599, 7.065, 22.138], [3.858, 6.718, 24.081], [7.346, 6.236, 20.233], [0.354, 9.155, 24.669], [5.466, 6.792, 18.476], [7.37, 0.22, 19.65], [7.348, 9.158, 24.669], [4.19, 6.153, 16.153], [2.118, 4.543, 22.839], [0.359, 6.714, 24.087], [3.84, 6.209, 20.377], [7.373, 5.53, 22.34], [0.35, 3.606, 21.348], [7.587, 1.124, 17.788], [9.062, 1.947, 19.825], [5.607, 9.638, 22.808], [5.866, 2.23, 17.545], [0.467, 8.834, 20.621], [0.423, 5.472, 18.456], [9.224, 7.915, 20.175], [5.622, 2.628, 21.714], [2.104, 7.968, 23.949], [0.593, 6.252, 16.444], [6.883, 6.136, 16.38], [0.325, 1.032, 21.524], [9.111, 7.062, 22.142], [9.102, 9.632, 22.823], [2.218, 7.86, 20.191], [3.919, 8.862, 20.631], [0.28, 3.729, 17.233], [5.608, 1.611, 15.751], [3.147, 9.755, 16.228], [0.804, 1.147, 12.459], [5.433, 8.185, 15.076], [7.411, 9.917, 14.832], [1.984, 5.029, 12.114], [9.024, 5.162, 15.13], [10.385, 8.102, 12.983], [4.239, 7.968, 12.602], [0.301, 6.259, 20.374], [4.159, 3.162, 14.357], [8.24, 6.77, 13.193], [3.068, 4.032, 16.825], [2.316, 5.52, 15.706]]}, "structure_after_r2SCAN": {"cell_angstrom": [10.5, 10.5, 30.0], "elements": "Si O Si O O O O Si Si Si O Si Si O O O O O Si O O O Si Si O O Si O O Si Si O Si O O O O O Si O O Si O O O O O Si Si O O O O Si Si O O O O O O Si Si O O O O Si O Si O O O Hf Hf O Hf Hf O Hf Hf O O O O O O O O O Hf Hf Hf O O O O O O O Hf Hf Hf Hf O O O O Hf O O O Hf O O Hf O O O O O Hf O O O O O Hf O O O O Hf O Hf Hf Hf Hf O O O O O Hf O O O Ba O O Ba Mg Ba Ba Ba O Ba O O Mg", "tags": "1111100100001101100111010101011000010011100001010010110000011100101110112221112112112111112221111212111212121111121222121121221211121111121112211111111111111111", "positions_angstrom": [[6.376, 7.013, 9.811], [9.242, 10.228, 12.728], [0.088, 5.18, 9.921], [2.436, 9.533, 13.186], [7.235, 0.41, 10.11], [4.228, 0.771, 6.278], [3.615, 0.023, 8.633], [7.203, 5.828, 12.592], [8.544, 1.323, 6.394], [1.654, 8.799, 6.898], [7.317, 7.693, 6.376], [6.32, 3.353, 6.43], [10.74, 7.458, 16.389], [6.995, 3.023, 10.377], [10.498, 6.438, 8.82], [6.446, 6.146, 11.186], [7.825, 4.299, 12.45], [3.289, 8.769, 6.729], [4.272, 9.977, 7.248], [6.779, 8.484, 10.244], [3.482, 1.367, 12.348], [9.619, 7.529, 15.25], [1.027, 1.058, 6.11], [5.718, 3.079, 9.42], [3.034, 5.487, 8.295], [4.55, 2.182, 10.086], [7.544, 6.204, 7.018], [6.01, 5.723, 13.743], [8.376, 9.32, 8.258], [3.785, 0.959, 10.807], [8.331, 3.494, 11.115], [3.107, 3.1, 7.404], [0.102, 6.146, 7.24], [7.594, 2.522, 5.846], [7.888, 10.376, 5.978], [9.158, 4.402, 10.052], [9.104, 5.886, 6.711], [1.35, 9.315, 8.44], [2.248, 0.646, 13.288], [9.837, 0.261, 10.195], [0.497, 5.689, 11.372], [2.081, 4.222, 7.94], [1.308, 1.248, 7.715], [0.946, 4.78, 6.932], [2.177, 1.953, 5.331], [2.556, 1.245, 14.738], [8.712, 1.345, 8.039], [6.367, 9.863, 11.019], [7.343, 9.203, 6.978], [6.665, 4.953, 6.438], [9.214, 2.297, 11.714], [1.139, 9.95, 5.851], [4.74, 10.144, 10.792], [4.026, 5.706, 9.539], [8.544, 0.18, 9.162], [5.803, 9.532, 7.37], [6.145, 2.661, 7.909], [0.892, 7.412, 6.59], [7.179, 6.339, 8.597], [8.02, 3.31, 16.736], [1.212, 4.047, 9.357], [9.919, 0.818, 11.807], [2.012, 0.276, 8.826], [4.918, 3.121, 5.593], [3.416, 5.737, 10.993], [10.025, 1.533, 5.749], [2.202, 0.831, 10.306], [5.947, 6.466, 15.304], [5.154, 4.564, 9.349], [3.613, 2.255, 6.104], [4.82, 7.118, 9.356], [6.424, 9.674, 12.574], [2.639, 9.317, 22.461], [9.645, 7.646, 23.591], [0.906, 5.209, 21.982], [2.571, 4.015, 18.731], [9.643, 2.341, 21.426], [9.666, 2.365, 17.646], [9.655, 4.22, 22.488], [4.284, 5.174, 18.018], [6.17, 7.557, 19.845], [7.896, 6.401, 23.719], [9.524, 4.317, 18.442], [7.912, 0.739, 21.191], [6.144, 1.254, 23.165], [1.258, 8.647, 16.326], [7.893, 3.313, 20.96], [0.861, 1.032, 17.531], [6.159, 9.446, 18.659], [6.234, 1.419, 19.364], [4.386, -0.082, 22.998], [7.888, -0.082, 23.009], [6.143, 7.654, 23.584], [2.696, 6.537, 18.073], [4.421, 3.284, 20.968], [10.1, 6.99, 17.894], [2.638, 1.455, 19.457], [4.398, 8.84, 24.301], [2.765, 9.463, 18.689], [9.646, 1.25, 23.181], [1.007, -0.072, 19.256], [2.533, 2.338, 17.532], [4.475, 0.02, 19.297], [4.406, 5.212, 21.981], [2.572, 4.765, 13.709], [2.645, 1.254, 23.163], [4.316, 1.132, 17.501], [2.634, 6.747, 21.784], [7.56, 5.067, 17.969], [4.44, 0.76, 21.179], [9.703, 9.526, 18.869], [7.916, 8.533, 20.239], [2.65, 2.35, 21.377], [6.156, 4.226, 22.478], [5.939, 3.889, 18.119], [0.885, -0.084, 23.008], [6.136, 6.746, 21.778], [4.396, 6.399, 23.722], [7.879, 5.947, 19.892], [0.891, 8.836, 24.309], [5.992, 6.495, 18.165], [7.909, -0.07, 19.299], [7.885, 8.839, 24.31], [4.544, 5.957, 15.967], [2.655, 4.224, 22.48], [0.896, 6.395, 23.728], [4.344, 5.912, 20.027], [7.911, 5.21, 21.981], [0.888, 3.295, 20.984], [8.084, 0.836, 17.407], [9.578, 1.626, 19.461], [6.145, 9.319, 22.449], [6.374, 1.988, 17.227], [0.999, 8.538, 20.262], [0.91, 5.137, 18.145], [9.732, 7.627, 19.852], [6.162, 2.318, 21.37], [2.642, 7.649, 23.59], [0.98, 5.949, 16.151], [7.28, 5.859, 16.044], [0.856, 0.723, 21.167], [9.649, 6.743, 21.783], [9.639, 9.313, 22.464], [2.737, 7.548, 19.837], [4.441, 8.567, 20.28], [0.792, 3.428, 16.873], [6.108, 1.436, 15.411], [3.492, 9.504, 15.992], [0.873, 1.142, 12.505], [5.754, 8.026, 14.987], [7.693, 9.758, 14.824], [2.093, 4.832, 11.954], [9.438, 4.896, 14.766], [10.561, 8.062, 12.842], [4.377, 7.875, 12.586], [0.834, 5.958, 20.032], [4.605, 3.019, 14.097], [8.375, 6.771, 13.001], [3.606, 3.726, 16.485], [2.704, 5.236, 15.486]]}, "run_times": ["melt and quench of 2 cells with the learned potential PET-MAD, 64 runs (160 atoms): 1,938 to 5,224 s each on 4 vCPUs (AMD EPYC, Intel Xeon).", "r²SCAN relaxation, 127 runs (160 atoms): 118 to 1,087 s each on 16 vCPUs (AMD EPYC, Intel Xeon).", "HSE06 single point, 4 runs (160 atoms): 480 to 941 s each on 16 vCPUs (AMD EPYC, Intel Xeon)."]}